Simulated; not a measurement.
{"formula": "Zr4MoIn3", "space_group": "P4/mmm", "property": "optical response and colour of a metal", "method": {"name": "r²SCAN", "program": "dft", "known_error": "In our tests on 21 metals, its reflectance near 633 nm missed the measured one by 4 percentage points in the median, but by 19 to 28 in copper, TiN and AuAl₂, and in an earlier test by 38 in VN."}, "notes": ["The spectrum is that of independent particles, without local fields or spin–orbit coupling. The free electrons' damping isn't calculated, but taken as 0.1 eV. The transitions between bands are smeared by 0.1 eV, and their lifetimes, which would smooth peaks and dips, are left out.", "A reflectance is a flat surface's at normal incidence, and the colour is that of its mirror reflection in daylight. They and ε are means over polarisations. The film is free-standing and has that mean ε, and the sunlight is AM1.5G. The sphere is far smaller than the wavelength, and a value for a range is a mean over photon energy.", "The lowest plasmon is taken as the first energy at which ε₁ rises through zero with an ε₂ under 2, or under 5 if that zero is sharp. The strongest peak of energy loss can lie far higher. Over 8 eV ε₁ often grazes zero, so the plasmon can be many eV wide, and another zero could have counted. Its energy hasn't been tested against measurement."], "structure": {"cell": {"a": 3.378, "c": 15.021}, "sites": [["Zr", "2g", 0, 0, 0.1021], ["Zr", "2g", 0, 0, 0.3649], ["Mo", "1c", 0.5, 0.5, 0], ["In", "1d", 0.5, 0.5, 0.5], ["In", "2h", 0.5, 0.5, 0.2343]], "relaxed_in": "r²SCAN", "starting_structure": "a calculated one from the Alexandria database"}, "values": {"unscreened_plasma_energy_of_free_electrons_eV": 3.06, "least_unscreened_plasma_energy_over_polarisations_eV": 1.29, "polarisation_of_plasmon_and_onset": "across c", "lowest_plasmon_eV": 13.97, "interband_onset_eV": null, "reflectance_percent": {"450 nm": 52, "550 nm": 53, "633 nm": 53, "650 nm": 53}, "permittivity_at_633_nm": {"ε1": 5.8, "ε2": 24}, "interband_ε2": {"0.5 eV": 35, "0.75 eV": 34, "1 eV": 42, "1.25 eV": 36, "1.5 eV": 26, "2 eV": 24, "3 eV": 20, "5 eV": 9.7}, "colour_CIELAB": {"L*": 78, "a*": 0, "b*": 1, "C*": 1}, "sunlight_absorbed_by_an_opaque_piece_percent": 44, "daylight_through_a_10_nm_film_percent": 20, "width_of_hyperbolic_range_eV": 0.0, "absorption_of_a_small_sphere_in_water_um2_per_um3": {"400 to 700 nm": 11, "700 to 1350 nm": 4.3}, "mean_interband_ε2_from_800_to_2500_nm": 35}, "ground_state": {"method": "r²SCAN", "program": "dft", "energy_above_hull_meV_per_atom": 47, "magnetic_order": "none"}, "notes_on_the_results": {"notes": ["The free electrons' plasma energy is 3.06 eV (3.6 across c and 1.3 along c). The plasmon is given for light polarised across c, where the crystal conducts best. That polarisation's ε₁ first rises through zero at 0.60 eV, but with an ε₂ of 32 that is too damped to count as a plasmon. The lowest zero that is sharp, or has little loss, is the plasmon at 13.97 eV.", "Up to 8 eV, the mean ε₂ of the transitions between bands has a local peak of 42 at 1.0 eV. For light polarised across c, the ε₂ of the transitions between bands is already over 1 at 0.3 eV, the lowest energy that is looked at, so no onset is given. A clear window, in which it stays under 1 just above the plasmon, is looked for only where the plasmon lies under 5 eV.", "At 633 nm, depending on the polarisation, it reflects 55% across c and 51% along c, a contrast of 3 points by the unrounded values.", "The absorption of a small sphere of it in water has no strong, clear peak between 0.5 and 5 eV, but rises to 55 μm² per μm³ by 5 eV. The sphere's plasmon needs ε₁ near −3.5 and a small ε₂.", "From 0.3 eV, the lowest energy that is looked at, to 0.60 eV, ε₁ is negative for one polarisation and positive for another, and that is the widest of several such stretches. But to count as hyperbolic it has to be larger in size than ε₂ in both, and no such range is 0.05 eV wide. Within that stretch it comes nearest at 0.30 eV, where ε is −92 + 102i across c and 48 + 74i along c."]}, "run_times": {"this_property": ["r²SCAN single point with independent-particle optics (8 atoms, 324 k-points, 162-point k-mesh for the optics, 126 bands, k·p interpolation between the k-points): 73 s on 4 vCPUs (AMD EPYC)."]}}